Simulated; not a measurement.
{"formula": "NaTlZrCl6", "space_group": "P-31c", "property": "spin–orbit splittings at the band edges", "method": {"name": "r²SCAN with spin–orbit coupling", "program": "dft", "known_error": "In our tests on 11 semiconductors with no atom heavier than tellurium, r²SCAN's split-off energies were typically 5% under the measured ones (in Carrier and Wei, arXiv:cond-mat/0403409), while its gaps are usually too narrow, and its spin splittings have had only one test against measurement (Sakano et al., arXiv:1205.3005)."}, "notes": ["The bands, and so the gap, were made self-consistent with spin–orbit coupling, with no atom moved.", "The crystal has an inversion, which with time reversal keeps every level twofold, so no band's spins are split.", "The remaining notes are on the crystal's structure and ground state.", "The gap of a halide in r²SCAN+rVV10 is typically 25 to 35% too narrow, by our tests."], "structure": {"cell": {"a": 6.933, "c": 12.784}, "sites": [["Na", "2c", "1/3", "2/3", 0.25], ["Tl", "2b", 0, 0, 0], ["Zr", "2d", "2/3", "1/3", 0.25], ["Cl", "12i", 0.0304, 0.3904, 0.637]], "relaxed_in": "r²SCAN+rVV10", "starting_structure": "a calculated one from the Alexandria database"}, "values": {"r²SCAN_gap_without_the_coupling_eV": 3.07, "r²SCAN_gap_with_the_coupling_eV": 3.03, "valence_top_at": "Γ", "conduction_bottom_at": "M", "valence_spin_splitting_meV": 0, "valence_spin_splitting_coefficient_α_eV_Å": 0, "conduction_spin_splitting_meV": 0, "conduction_spin_splitting_coefficient_α_eV_Å": 0}, "ground_state": {"method": "r²SCAN+rVV10", "program": "dft", "energy_above_hull_meV_per_atom": 32, "magnetic_order": "none"}, "notes_on_the_results": {"notes": ["Without the coupling, neither edge is a threefold level that lies clear of the other bands, so no split-off energy is given."]}, "run_times": {"this_property": ["r²SCAN single point, 2 runs (18 atoms): 11 s (32 k-points) and 15 s (75 k-points) on 4 vCPUs (Intel Xeon).", "r²SCAN single point with band energies (18 atoms, 32 k-points, bands at 25 k-points): 18 s on 16 vCPUs (Intel Xeon).", "r²SCAN single point with band energies (18 atoms, 32 k-points, bands at 9 k-points): 15 s on 4 vCPUs (Intel Xeon).", "r²SCAN+SOC single point with band energies (18 atoms, 32 k-points, with a search for the band edges over many further k-points): 17 s on 16 vCPUs (Intel Xeon).", "Together these used 12 vCPU-minutes."]}}